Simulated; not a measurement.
{"formula": "CsKSeO3", "space_group": "P-3m1", "property": "orbital make-up of the electronic states", "method": {"name": "r²SCAN, with Löwdin's projections of the states", "program": "our DFT code", "known_error": "In our tests on 61 crystals, our DFT code and VASP agreed within 0.05 eV on a centre and 1 point on a share nine times in ten, but another choice of orbitals often changes a share by 10 to 60% of itself, and typically moves a centre by 0.1 eV, or by 0.3 for an early metal's d and 0.7 for a metal's p."}, "notes": ["Our DFT code projects the states on free atoms' orbitals, made orthogonal by Löwdin's method, and our own script averages over energy, so counts and shares are approximate.", "A shell's centre is the mean energy of the middle 80% of its filled states, over all its element's atoms, and its marks are the means around their 10% and 90% points. Its count includes its share of the bonds, so a formally empty shell has one too.", "What a shell has below the lowest energy that is counted, as in the 2s bands of N, O and F, is left out, so its count can be short.", "Energies are from the valence-band top, and states are counted down to −12 eV, or −17 for Cs 5p and K 3p. A shell may have gaps between its marks, so its centre is a mean and needn't be a level. Weight in a distant band can pull a mark far out, and the centre too.", "The shares of the highest filled and the lowest empty state are means over any states that are degenerate with them. Those within 0.3 eV can differ, since a flatter band nearby can outweigh that state.", "The empty d shell of Cs isn't projected on, so the other atoms' shares take in part of that weight.", "These states are calculated without spin–orbit coupling, which would split Cs 5p and Se 4p.", "The remaining notes are on the crystal's structure and ground state.", "The gap in r²SCAN is typically 20 to 30% too narrow, by our tests."], "caution": "Some of these results are doubtful; see the notes after them.", "structure": {"cell": {"a": 6.283, "c": 7.406}, "sites": [["Cs", "2d", "1/3", "2/3", 0.1548], ["K", "1a", 0, 0, 0], ["K", "1b", 0, 0, 0.5], ["Se", "2d", "1/3", "2/3", 0.6659], ["O", "6i", 0.1914, 0.8086, 0.762]], "relaxed_in": "r²SCAN", "starting_structure": "a calculated one, made by putting other elements into a structure from the Materials Project or the Crystallography Open Database and relaxing it with the learned potential PET-OMat"}, "values": {"filled_shells": {"Cs 5p": {"electrons_per_atom": 5.9, "centre_eV": -6.79, "lower_mark_eV": -7.0, "upper_mark_eV": -6.1}, "K 3p": {"electrons_per_atom": 6.0, "centre_eV": -11.99, "lower_mark_eV": -12.2, "upper_mark_eV": -11.8}, "Se 4p": {"electrons_per_atom": 2.2, "centre_eV": -4.4, "lower_mark_eV": -6.0, "upper_mark_eV": -1.5}, "O 2p": {"electrons_per_atom": 5.0, "centre_eV": -1.98, "lower_mark_eV": -5.1, "upper_mark_eV": -0.4}}, "shares_within_0.3_eV_of_the_valence_band_top_percent": {"O 2p": 72, "Se 4p": 12, "the rest": 17}, "shares_within_0.3_eV_of_the_conduction_band_bottom_percent": {"Se 4p": 37, "O 2p": 21, "the rest": 41}, "shares_of_the_highest_filled_state_percent": {"O 2p": 75, "Se 4p": 11, "the rest": 14}, "shares_of_the_lowest_empty_state_percent": {"Se 4p": 33, "O 2p": 20, "the rest": 47}}, "ground_state": {"method": "r²SCAN", "program": "our DFT code", "energy_above_hull_meV_per_atom": 0, "magnetic_order": "none"}, "notes_on_the_results": {"notes": ["The highest energy at which Cs 5p holds most of the states is −6.49 eV, and the next band begins 1.45 eV above that. The highest energy at which K 3p holds most of the states is −11.74 eV, and the next band begins 1.55 eV above that.", "The rest of the states lies in shells that aren't named, such as most elements' outer s, or in no orbital, as between the atoms. At the conduction-band bottom it is so large that the named shells are a poor description. Most metals' empty p shells aren't projected on, so their neighbours' counts and shares take in part of that weight."]}, "run_times": {"this_property": ["Our DFT code, r²SCAN single point with density of states (12 atoms, 100 k-points, 800-point k-mesh for the density of states): 8 s on 16 vCPUs (AMD EPYC)."]}}